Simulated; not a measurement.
{"formula": "La2PdSn2", "space_group": "C2/m", "property": "Mössbauer parameters", "of": {"nucleus": "119Sn"}, "method": {"name": "r²SCAN", "program": "dft", "known_error": "In our tests its isomer shifts missed 27 measured ones by 0.12 mm/s on average, and its splittings were typically a quarter off, and too large for tin(II)."}, "notes": ["The parameters are for atoms at rest. Velocities are for the γ ray of 23.87 keV. The splitting has the sign of eQVzz, for the excited level's tabulated quadrupole moment Q of −132 mb (Stone, IAEA, INDC(NDS)-0833, 2021). A site's number counts its element's sites in the structure's order.", "The isomer shift is against CaSnO₃ or SnO₂, from the density at the nucleus by a straight line that is fitted to the measured shifts of 27 sites. How well it ranks similar crystals hasn't been tested.", "Spin–orbit coupling is left out, which can move the gradients at and beside Sn. In our tests it moved some heavy elements' by next to nothing, and Bi's in Bi₂Se₃ by over half."], "structure": {"cell": {"a": 11.697, "b": 4.606, "c": 12.103, "beta": 118.73}, "sites": [["La", "4i", 0.0552, 0, 0.354], ["La", "4i", 0.1922, 0, 0.1099], ["Pd", "4i", 0.2659, 0, 0.6887], ["Sn", "4i", 0.3661, 0, 0.4104], ["Sn", "4i", 0.4809, 0, 0.1161]], "relaxed_in": "r²SCAN", "starting_structure": "a calculated one from the Open Quantum Materials Database"}, "values": {"sites": {"Sn1": {"isomer_shift_mm_per_s": 1.82, "quadrupole_splitting_mm_per_s": -0.9, "Vzz_1e21_V_per_m2": 10.9, "asymmetry": 0.01, "Vzz_axis": "towards a neighbouring Sn"}, "Sn2": {"isomer_shift_mm_per_s": 1.9, "quadrupole_splitting_mm_per_s": -1.52, "Vzz_1e21_V_per_m2": 18.4, "asymmetry": 0.08, "Vzz_axis": "towards a neighbouring Sn"}}, "mean_isomer_shift_mm_per_s": 1.86}, "ground_state": {"method": "r²SCAN", "program": "dft", "energy_above_hull_meV_per_atom": 20, "magnetic_order": "none"}, "notes_on_the_results": {"notes": ["By Löwdin's projections, Sn1's valence shell holds 1.35 s and 3.06 p electrons, of which the p orbital along the axis of Vzz holds 0.88 electrons, and the two across it 1.09 each on average; Sn2's valence shell holds 1.39 s and 3.07 p electrons, of which the p orbital along the axis of Vzz holds 0.85 electrons, and the two across it 1.11 each on average. These counts move charge from anions to cations, so they compare only between sites with like neighbours, and to about 0.03 electron. In our tests such counts followed large changes of a gradient, but not always those of about 10%. In a few test crystals an s electron was worth about +3.6 mm/s of shift, and a p electron −0.4."]}, "run_times": {"this_property": ["r²SCAN single point with electric field gradients, 2 runs (10 atoms): 15 s (800 k-points) and 65 s (1,512 k-points) on 16 vCPUs.", "r²SCAN single point (10 atoms, 384 k-points): 33 s on 16 vCPUs (Intel Xeon).", "Together these used 30 vCPU-minutes."]}}